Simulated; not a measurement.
{"formula": "HgGaAlTe2Se2", "space_group": "C2", "property": "refractive index and optical absorption", "method": {"name": "r²SCAN+rVV10 by independent particles, moved to HSE06's gap, without excitons, local fields, phonons or spin–orbit coupling", "program": "dft", "known_error": "In our tests on 54 crystals with direct gaps over 1.2 eV, it missed the refractive index measured below the gap by 3% on average, while Abbe numbers were about a quarter too high, and absorption near the edge was often only half the measured."}, "notes": ["If p, d or f levels of Hg and Te form a band edge, spin–orbit coupling mixes them, which can shrink the spread between polarisations.", "The onsets share the error of HSE06's gap. In our tests on 150 semiconductors to which it gave 1 to 4 eV, HSE06 missed the measured gap by 0.3 eV on average, and was up to about 1 eV too narrow in ionic ones.", "The remaining notes are on the crystal's structure and ground state.", "Without spin–orbit coupling, a narrow gap in r²SCAN+rVV10 of a compound of Sb, Te, Hg or Tl can be too wide as well as too narrow.", "With spin–orbit coupling a gap in r²SCAN+rVV10 is usually too narrow, so it needn't be nearer the real one than the gap without."], "caution": "Some of these results are doubtful; see the notes after them.", "structure": {"cell": {"a": 8.352, "b": 11.125, "c": 5.971, "beta": 133.38}, "sites": [["Hg", "2a", 0, 0, 0], ["Ga", "2a", 0, 0.49, 0], ["Al", "2b", 0, 0.2589, 0.5], ["Te", "4c", 0.2144, 0.6387, 0.4669], ["Se", "4c", 0.2279, 0.3587, 0.9913]], "relaxed_in": "r²SCAN+rVV10", "starting_structure": "a calculated one from the Open Quantum Materials Database"}, "values": {"refractive_index_at_long_wavelengths": 2.83, "electronic_permittivity": 8.0, "refractive_index_at_589_nm": 3.29, "refractive_index_at_589_nm_by_polarisation": {"along a": 3.1, "along b": 3.32, "perpendicular to the ab plane": 3.46}, "birefringence_at_long_wavelengths": 0.144, "birefringence_at_589_nm": 0.357, "abbe_number": null, "onset_of_direct_absorption_at_1_per_μm_eV": 1.78, "onset_above_band_gap_eV": 0.27, "onset_of_direct_absorption_at_10_per_μm_eV": 2.57, "direct_absorption_at_589_nm_per_μm": 3.8, "efficiency_of_an_ideal_solar_cell_0.5_μm_thick_by_direct_absorption_percent": 23.8}, "ground_state": {"method": "r²SCAN+rVV10", "program": "dft", "energy_above_hull_meV_per_atom": 43, "magnetic_order": "none"}, "notes_on_the_results": {"notes": ["Every transition is moved up by 0.43 eV, which makes the least direct gap 1.59 eV, as in HSE06. The band gap in HSE06 is 1.52 eV, and without phonons nothing is absorbed between the two.", "The transition across r²SCAN+rVV10's least direct gap, at Γ, is allowed: its Kane energy 2|p|²/m is 2.05 eV, as a mean over polarisations.", "Some polarisation reaches 1 per μm at 1.62 eV, and at 2.06 eV all of them do, a spread of 0.44 eV. The first polarisation lies at 18° from c and the last along b, 90° apart.", "Up to 9 eV, the mean ε₂, smoothed by 0.1 eV, has a peak of 10 at 5.5 eV.", "Light of 589 nm lies above the direct gap, so the index there is the real part of a complex one, which we haven't tested and which can change fast with the wavelength. The mean index rises by 0.2465 from 656 to 486 nm, for an Abbe number of 9.3, which doesn't count, since the crystal absorbs at or near those wavelengths.", "Sunlight (AM1.5G) offers 28.4 mA/cm² above the band gap of 1.52 eV, of which a film 500 nm thick on a mirror, with no reflection at its front, absorbs 21.3 by direct transitions. With only the radiative loss of a perfect absorber with that gap, a film's efficiency would be 23.8%.", "Spin–orbit coupling, which is left out, narrows the least direct gap by 0.17 eV, and may move the onsets by as much. The absorption at 589 nm could then be much stronger."]}, "run_times": {"this_property": ["HSE06 single point with band energies (7 atoms, 75 k-points, bands at 3 k-points): 26 s on 16 vCPUs (Intel Xeon).", "r²SCAN+rVV10 single point with independent-particle optics (7 atoms, 90 k-points, 87 bands, k·p interpolation between the k-points): 68 s on 4 vCPUs (Intel Xeon).", "r²SCAN+rVV10 single point with independent-particle optics (7 atoms, 90 k-points, 1 k-point for the optics, 12 empty bands): 63 s on 4 vCPUs (Intel Xeon).", "Together these used 16 vCPU-minutes."]}}